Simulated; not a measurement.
{"material": "amorphous As₂₃Si₁₅Te₆₂", "family": "selector and phase-change alloys", "design": {"base": "Te", "second": "Si", "second_percent": 15, "third": "As", "third_percent": 23, "fourth": null, "fourth_percent": 0}, "nominal_atomic_percent": {"As": 23.0, "Si": 15.0, "Te": 62.0}, "method": "One cell of this glass, which learned potentials quenched from the melt and DFT then relaxed. One cell's values scatter about the glass's. The melts were cooled under a load, which was chosen to bring six trial glasses near their measured densities. So fast a quench leaves more disorder than a real glass has, and the composition may really crystallise or unmix. The cells were relaxed in r²SCAN+rVV10 at one k-point, without spin, first by VASP and then more tightly by our DFT code, which moved this cell's atoms by up to 0.13 Å. The density, the neighbours, the spectrum and HSE06's levels are our DFT code's, of the cells as it left them. The moduli, the formation energy and any dielectric constant are VASP's, of the cells as VASP had left them. A cell counts as relaxed if no force is over 0.15 eV/Å. A learned potential proposes how the ions follow a strain or a field, and directions in which it slides are pinned. That can leave one cell's modulus a fifth too high. The moduli are Voigt's averages, an upper bound. Neighbours are counted within 0.4 Å of the sum of their covalent radii but not across four-membered rings, and their means are over the atoms. The mean bond length averages each kind of bond's median. The formation energy is from the elements' crystals and molecules, whose runs had their own cutoff and k-meshes, with no correction. The electrons' responses are plain r²SCAN's. The spectrum is our DFT code's, of independent electrons on a 2×2×2 mesh, with the empty bands raised by HSE06's shift. Tauc's line is fitted where α is 100,000 to 400,000 per cm. The index is at 1550 nm, from that spectrum alone. The index leaves out the defects' absorption, below the Tauc gap or under 0.25 eV in r²SCAN. From that cut up to the foot of the range of Tauc's fit, or to 0.2 eV above the cut if that is higher, ε₂ is capped by a curve of Tauc's form, (1 − cut/E)², which is scaled to meet the spectrum there, so that ε₂ falls to zero with no step. That shape is a choice. The cut, and the share of ε₂ that the cap keeps, are the whole glass's. A nearly gapless cell's index can be a fifth from the others'. In plain r²SCAN this cell's gap is 0.28 eV at Γ, but 0.09 eV on the spectrum's mesh, so a gap at Γ overstates its band gap.", "check_against_measurements": {"summary": "Against measurements on chalcogenide films and glasses, this method's mean error, and its root-mean-square error in a change, were: density 3% low and 4% (32 cases, and 1 with no value); Young's modulus 14% low and 20% (32 cases); index 7% high and 11% (18 cases); dielectric constant κ 4% high and 24% (8 cases, and 2 with no value); Tauc gap 22% low and 29% (27 cases). Over amorphous materials of all sorts, they were 1% high and 2% for 50 bond lengths, and 1% high and 13% for 53 coordination numbers. Between like materials the Tauc gap did no better than predicting no change. There were too few cases to judge dielectric constant κ. No formation energy or thermal conductivity was compared. The check didn't have the cap on the spectrum, or our DFT code's relaxation, spectra and levels, so the errors with those are untested.", "properties": {"density": {"bar": "met", "least_change_taken_as_resolved": "10%"}, "Young's modulus": {"bar": "missed, with an error in a change of 20%, against a bar of 13% and 44% for predicting no change", "least_change_taken_as_resolved": "22%"}, "refractive index": {"bar": "missed, with an error in a change of 11%, against a bar of 3.5% and 22% for predicting no change", "least_change_taken_as_resolved": "13%"}, "mean bond length": {"bar": "missed, with an error in a change of 2.7% among films, against a bar of 2% and 22% for predicting no change", "least_change_taken_as_resolved": "4%"}, "mean coordination number": {"bar": "missed, with an error in a change of 13% (15% among films), against a bar of 10% and 69% for predicting no change", "least_change_taken_as_resolved": "17%"}}, "failed": {"Tauc gap, between like materials": "an error in a change of 29%, against a bar of 9% and 24% for predicting no change"}}, "atoms_in_the_cell": {"As": 22, "Si": 15, "Te": 61}, "density_g_per_cm3": 4.939, "youngs_modulus_gpa": null, "mean_coordination": 2.612, "mean_bond_length_angstrom": 2.607, "formation_energy_ev_per_atom": 0.074, "refractive_index": 3.526, "tauc_gap_ev": 0.987, "bulk_modulus_gpa": null, "shear_modulus_gpa": null, "hse06_gap_between_levels_at_gamma_ev": 0.479, "failures": ["It gave no response to a field. As VASP had left it, its gap in r²SCAN is under 0.25 eV, which is too narrow for a finite field."], "structure_from_the_learned_potential": {"cubic_cell_side_angstrom": 14.826, "positions_angstrom": {"As": [[10.71, 13.504, 2.391], [3.518, 4.607, 3.29], [5.488, 7.15, 5.413], [10.157, 5.855, 1.278], [3.479, 8.814, 7.91], [2.582, 6.92, 3.022], [2.608, 10.047, 9.873], [1.404, 13.456, 4.478], [1.065, 5.2, 11.796], [3.271, 13.123, 1.277], [3.458, 5.516, 12.364], [7.769, 11.186, 10.228], [5.399, 4.721, 4.967], [0.758, 13.46, 9.372], [9.6, 14.361, 12.881], [8.645, 0.463, 0.171], [1.519, 9.589, 4.491], [3.814, 12.91, 7.466], [7.792, 2.421, 10.828], [7.044, 10.756, 7.878], [12.157, 8.987, 1.658], [5.875, 3.958, 10.406]], "Si": [[11.532, 7.057, 2.791], [7.57, 1.982, 8.483], [9.383, 1.826, 5.232], [11.098, 3.072, 13.883], [6.439, 12.796, 13.214], [11.818, 14.314, 13.856], [1.907, 11.679, 8.255], [5.745, 8.887, 8.644], [1.003, 6.51, 9.807], [0.445, 6.345, 1.999], [13.118, 1.357, 4.961], [3.626, 12.673, 5.089], [2.921, 5.535, 14.628], [2.721, 12.459, 13.854], [2.091, 0.76, 3.705]], "Te": [[4.834, 10.986, 13.918], [0.235, 2.466, 3.81], [13.461, 14.675, 11.975], [7.805, 6.926, 11.441], [0.311, 10.824, 6.496], [14.607, 8.286, 0.518], [11.153, 10.791, 7.458], [8.63, 3.014, 14.394], [5.643, 13.922, 4.156], [5.109, 2.457, 8.397], [0.977, 12.302, 2.163], [0.86, 4.298, 0.568], [12.278, 1.44, 0.591], [2.151, 0.136, 7.627], [7.045, 6.77, 14.093], [11.641, 2.445, 11.471], [6.101, 0.22, 14.291], [3.958, 1.491, 5.173], [3.284, 6.319, 8.746], [10.705, 9.181, 11.759], [9.581, 4.333, 10.745], [4.237, 3.007, 12.211], [0.692, 11.238, 13.344], [11.358, 2.953, 4.143], [7.606, 14.42, 7.664], [12.925, 10.356, 3.697], [9.956, 12.756, 9.563], [7.554, 4.704, 3.46], [12.145, 7.117, 10.616], [0.206, 8.885, 10.07], [13.512, 5.816, 3.738], [11.334, 6.584, 8.015], [5.725, 8.857, 11.159], [2.928, 0.934, 1.3], [6.126, 13.2, 10.732], [12.24, 12.355, 0.519], [11.98, 11.56, 11.235], [1.442, 3.286, 10.041], [2.575, 7.989, 14.372], [4.916, 4.682, 1.083], [9.037, 8.976, 7.873], [9.992, 7.615, 4.736], [9.155, 8.148, 0.501], [13.246, 13.628, 8.104], [11.988, 5.396, 14.282], [1.694, 7.14, 5.452], [9.881, 14.302, 6.002], [0.731, 0.664, 13.858], [6.977, 11.878, 2.548], [2.86, 14.504, 12.342], [9.549, 11.338, 3.399], [6.798, 6.726, 7.734], [12.622, 13.758, 4.315], [9.169, 3.398, 7.186], [8.783, 11.998, 13.732], [13.355, 1.477, 7.512], [4.081, 10.32, 4.411], [12.431, 8.547, 6.036], [14.255, 4.83, 8.681], [7.126, 7.804, 3.488], [7.58, 1.843, 3.519]]}}, "structure_relaxed_by_dft": {"cubic_cell_side_angstrom": 14.907, "positions_angstrom": {"As": [[10.848, 14.137, 2.476], [3.569, 4.622, 3.284], [5.521, 7.159, 5.428], [10.351, 6.131, 1.234], [3.513, 8.794, 7.933], [2.675, 6.929, 2.976], [2.656, 10.04, 9.909], [1.309, 13.525, 4.557], [0.995, 5.122, 11.747], [3.292, 13.227, 1.406], [3.379, 5.234, 12.401], [7.794, 11.229, 10.387], [5.533, 4.73, 4.933], [0.667, 13.449, 9.413], [9.548, 14.57, 12.907], [8.669, 0.541, 0.167], [1.604, 9.608, 4.501], [3.795, 12.989, 7.578], [7.793, 2.378, 10.828], [7.085, 10.772, 8.024], [12.596, 9.284, 1.589], [5.765, 3.783, 10.475]], "Si": [[11.784, 7.353, 2.683], [7.613, 1.992, 8.469], [9.482, 1.873, 5.254], [11.124, 3.196, 13.873], [6.433, 12.913, 13.324], [11.78, 14.514, 13.854], [1.93, 11.688, 8.325], [5.783, 8.851, 8.704], [1.087, 6.483, 9.789], [0.527, 6.33, 2.003], [13.24, 1.468, 5.114], [3.525, 12.746, 5.204], [2.893, 5.285, 14.674], [2.803, 12.334, 14.14], [2.001, 0.73, 3.677]], "Te": [[4.985, 10.992, 14.161], [0.405, 2.625, 4.207], [13.396, 14.561, 11.94], [7.448, 6.799, 11.721], [0.394, 10.832, 6.502], [14.843, 8.209, 0.321], [11.215, 10.883, 7.545], [8.7, 3.136, 14.547], [5.59, 14.087, 4.485], [5.145, 2.447, 8.296], [0.993, 12.332, 2.237], [0.753, 4.247, 0.6], [12.438, 1.587, 0.42], [2.091, 0.1, 7.83], [7.075, 6.952, 14.45], [11.539, 2.545, 11.438], [6.121, 0.267, 14.429], [3.999, 1.444, 5.03], [3.415, 6.31, 8.831], [10.831, 8.913, 11.84], [9.516, 4.36, 10.753], [4.07, 2.71, 12.16], [0.709, 11.099, 13.717], [11.486, 3.026, 4.222], [7.736, 14.484, 7.704], [13.174, 10.568, 3.716], [10.004, 12.704, 9.755], [7.61, 4.768, 3.361], [12.323, 7.007, 10.467], [0.268, 8.858, 10.074], [13.612, 5.934, 3.688], [11.375, 6.612, 7.904], [5.576, 8.812, 11.231], [2.733, 0.925, 1.24], [6.082, 13.203, 10.839], [12.044, 12.665, 0.64], [11.922, 11.392, 11.47], [1.42, 3.229, 9.959], [2.676, 7.79, 14.368], [4.914, 4.493, 1.049], [9.096, 9.003, 7.903], [10.211, 7.972, 4.613], [9.262, 8.388, 0.474], [13.273, 13.584, 8.069], [12.001, 5.538, 14.206], [1.897, 7.175, 5.45], [10.077, 14.473, 6.184], [0.598, 0.449, 13.805], [7.118, 12.388, 2.351], [2.741, 14.203, 12.416], [9.451, 12.086, 3.595], [6.906, 6.737, 7.764], [12.816, 13.998, 4.303], [9.244, 3.42, 7.21], [8.798, 12.158, 13.748], [13.336, 1.403, 7.682], [4.154, 10.447, 4.485], [12.54, 8.671, 6.101], [14.439, 4.855, 8.56], [7.087, 7.861, 3.474], [7.688, 1.825, 3.52]]}}, "structure_as_vasp_had_left_it": {"cubic_cell_side_angstrom": 14.904, "positions_angstrom": {"As": [[10.838, 14.164, 2.454], [3.579, 4.633, 3.271], [5.53, 7.173, 5.418], [10.366, 6.157, 1.218], [3.514, 8.792, 7.943], [2.698, 6.95, 2.954], [2.65, 10.037, 9.921], [1.307, 13.526, 4.573], [0.975, 5.106, 11.735], [3.292, 13.242, 1.407], [3.365, 5.216, 12.389], [7.789, 11.211, 10.406], [5.543, 4.738, 4.923], [0.655, 13.444, 9.409], [9.533, 14.575, 12.901], [8.658, 0.536, 0.175], [1.642, 9.594, 4.5], [3.803, 12.996, 7.59], [7.777, 2.364, 10.829], [7.078, 10.758, 8.039], [12.625, 9.3, 1.572], [5.749, 3.773, 10.464]], "Si": [[11.806, 7.371, 2.669], [7.612, 1.983, 8.466], [9.477, 1.885, 5.25], [11.13, 3.191, 13.866], [6.419, 12.913, 13.337], [11.768, 14.502, 13.839], [1.937, 11.687, 8.331], [5.783, 8.836, 8.721], [1.079, 6.475, 9.78], [0.544, 6.348, 2.001], [13.227, 1.492, 5.114], [3.537, 12.762, 5.214], [2.899, 5.268, 14.667], [2.801, 12.321, 14.151], [1.977, 0.742, 3.676]], "Te": [[4.989, 10.986, 14.197], [0.406, 2.649, 4.237], [13.369, 14.525, 11.914], [7.369, 6.748, 11.808], [0.415, 10.821, 6.497], [14.865, 8.223, 0.302], [11.211, 10.888, 7.557], [8.714, 3.141, 14.572], [5.575, 14.113, 4.458], [5.149, 2.46, 8.264], [1.007, 12.315, 2.257], [0.755, 4.25, 0.613], [12.461, 1.576, 0.402], [2.094, 0.11, 7.847], [7.056, 7.008, 14.544], [11.52, 2.53, 11.427], [6.105, 0.275, 14.433], [3.976, 1.471, 5.015], [3.413, 6.302, 8.836], [10.805, 8.867, 11.834], [9.496, 4.356, 10.76], [4.037, 2.682, 12.133], [0.709, 11.082, 13.696], [11.474, 3.049, 4.211], [7.729, 14.47, 7.698], [13.202, 10.584, 3.706], [10.003, 12.694, 9.767], [7.623, 4.783, 3.35], [12.315, 6.976, 10.446], [0.254, 8.849, 10.067], [13.63, 5.955, 3.692], [11.372, 6.612, 7.87], [5.566, 8.808, 11.251], [2.685, 0.939, 1.227], [6.06, 13.179, 10.848], [12.023, 12.655, 0.637], [11.903, 11.354, 11.487], [1.421, 3.222, 9.936], [2.717, 7.778, 14.375], [4.927, 4.472, 1.035], [9.094, 8.985, 7.9], [10.225, 7.999, 4.59], [9.302, 8.432, 0.46], [13.273, 13.567, 8.027], [12.014, 5.535, 14.186], [1.949, 7.156, 5.449], [10.078, 14.472, 6.172], [0.575, 0.431, 13.792], [7.116, 12.283, 2.361], [2.73, 14.166, 12.403], [9.449, 12.119, 3.623], [6.911, 6.728, 7.771], [12.818, 14.022, 4.282], [9.261, 3.413, 7.227], [8.788, 12.156, 13.743], [13.291, 1.405, 7.684], [4.185, 10.462, 4.5], [12.552, 8.687, 6.09], [14.436, 4.854, 8.529], [7.101, 7.87, 3.457], [7.676, 1.836, 3.524]]}}, "notes_on_the_results": {"why_null": "Values of youngs_modulus_gpa, bulk_modulus_gpa and shear_modulus_gpa that aren't known to be sound are left out."}, "run_times": ["melt and quench on a learned NEP in LAMMPS, and an anneal on PET-MAD-S 1.6, 6 runs (98 to 102 atoms): 1,177 to 1,520 s each on 4 vCPUs (AMD EPYC).", "r²SCAN+rVV10 relaxation in our DFT code, 6 runs (98 to 102 atoms): 94 to 223 s each on 8 vCPUs (AMD EPYC, Intel Xeon).", "r²SCAN optical spectrum and HSE06 levels in our DFT code, 6 runs (98 to 102 atoms): 124 to 337 s each on 16 vCPUs (AMD EPYC, Intel Xeon)."]}